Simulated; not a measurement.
{"formula": "BaAgSn3", "space_group": "I4mm", "property": "relaxed structure and formation energy", "method": {"name": "r²SCAN", "program": "dft", "known_error": "On alloys and other crystals with few anions or none in our tests, it missed measured formation enthalpies by 0.05 eV per atom and volumes by 1.5% on average. Its competing phases and elements may have used one too. Put on one zero, their energies agreed within 0.13 meV per atom in nine of ten, but about one magnetic run in fifty ended in another state."}, "notes": ["A learned potential took the relaxation's first steps, and DFT finished it. No distortion of lower symmetry was looked for, except any that an order of spins or orbitals brings, so the crystal may be unstable against one.", "The values with spin–orbit coupling rest on a further run, with no atom moved. All the others leave it out.", "The hull is built from a list of measured and predicted phases of these elements, in the same method. Most of those were relaxed by a learned potential and then loosely by DFT, which in a few left the potential's cell as it was.", "In our tests the cohesive energies of 22 transition metals missed by 0.4 eV per atom on average, and a compound carries its elements' errors in proportion.", "The states at the Fermi level are averaged over about 0.1 eV.", "A label such as Sn1 counts that element's sites, in the structure's order.", "The formation energy is relative to bcc Ba, fcc Ag and grey Sn.", "Our list of phases has no other structure of this formula, so none was compared.", "r²SCAN puts grey tin, the reference for Sn, about 0.1 eV per atom too far below white tin, the metal (against the real difference in Mehl et al., arXiv:2010.07168). So a metal's formation energy can be about 0.1 eV too high for each Sn atom, as our fit to measured intermetallics also finds, with a wide scatter. That changes its energy above the hull only where elemental Sn is a competing phase."], "values": {"formation_energy_eV_per_atom": -0.443, "energy_above_hull_meV_per_atom": 0, "cohesive_energy_eV_per_atom": 3.38, "band_gap_eV": 0.0, "states_at_fermi_level_per_eV_per_atom": 0.25, "unenhanced_sommerfeld_coefficient_mJ_per_K2_per_mol_of_atoms": 0.58, "density_g_per_cm3": 6.88, "volume_Å3_per_atom": 29.04, "magnetic_order": "none", "formation_energy_with_spin_orbit_eV_per_atom": -0.443, "band_gap_with_spin_orbit_eV": 0.0, "states_at_fermi_level_with_spin_orbit_per_eV_per_atom": 0.25, "dimensions_of_bonding": 3, "is_polar": true, "nearest_neighbours_Å": {"Ag–Sn": 2.75, "Ba–Sn": 3.76}, "neighbours": {"Ba": "12 Sn (4 at 3.76 and 8 at 3.80 Å) and 5 Ag (4 at 3.91 and 1 at 4.09 Å) [1 more Sn at 4.50 Å]", "Ag": "5 Sn (1 at 2.75 and 4 at 2.83 Å) and 5 Ba (4 at 3.91 and 1 at 4.09 Å)", "Sn1": "1 Ag at 2.75 Å, 4 Sn at 3.03 Å and 4 Ba at 3.76 Å [1 more Ba at 4.50 Å]", "Sn2": "2 Ag at 2.83 Å, 2 Sn at 3.03 Å and 4 Ba at 3.80 Å [4 more Sn at 3.58 Å]"}, "lowest_mixture_of_other_formulas": [{"formula": "Ba3Ag4Sn8", "space_group": "C2/m", "share_of_atoms": 0.75, "formation_energy_eV_per_atom": -0.44, "structure_is_by_analogy": true}, {"formula": "BaSn2", "space_group": "P-3m1", "share_of_atoms": 0.15, "formation_energy_eV_per_atom": -0.696, "structure_is_from": "the Materials Project"}, {"formula": "Sn", "share_of_atoms": 0.1}], "energy_above_that_mixture_meV_per_atom": -8}, "structure": {"cell": {"a": 5.059, "c": 11.349}, "sites": [["Ba", "2a", 0, 0, 0], ["Ag", "2a", 0, 0, 0.3607], ["Sn", "2a", 0, 0, 0.6031], ["Sn", "4b", 0, 0.5, 0.2497]], "relaxed_in": "r²SCAN", "before_relaxation": {"source": "a calculated one from the Open Quantum Materials Database", "space_group": "I4mm", "cell": {"a": 5.089, "c": 11.431}, "sites": [["Ba", "2a", 0, 0, 0], ["Ag", "2a", 0, 0, 0.3611], ["Sn", "2a", 0, 0, 0.6023], ["Sn", "4b", 0, 0.5, 0.2491]]}}, "notes_on_the_results": {"notes": ["The relaxed crystal is itself among the listed phases, one built by analogy with a form of BaAuSn₃.", "No moments survive from a start with parallel spins."]}, "run_times": {"relaxation_and_ground_state": ["The learned potential PET-MAD, first guess at the structure, which DFT may not use (5 atoms): 12 s on 4 vCPUs (AMD EPYC).", "r²SCAN single point, 4 runs (5 atoms): from 10 s (200 k-points, light settings) to 23 s (600 k-points) on 4 vCPUs (AMD EPYC), summing to 61 s.", "r²SCAN relaxation, 2 runs (5 atoms, 5 steps): 23 s (256 k-points) and 33 s (600 k-points) on 4 vCPUs (AMD EPYC).", "r²SCAN single point with band energies (5 atoms, 400 k-points, bands at 153 k-points): 47 s on 4 vCPUs (AMD EPYC).", "r²SCAN single point with density of states (5 atoms, 147 k-points, 1,176-point k-mesh for the density of states): 22 s on 4 vCPUs (AMD EPYC).", "r²SCAN+SOC single point with density of states (5 atoms, 147 k-points, 1,176-point k-mesh for the density of states): 24 s on 16 vCPUs (AMD EPYC).", "Together these used 20 vCPU-minutes."]}}